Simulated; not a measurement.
{"formula": "Y6ScIn5", "space_group": "Immm", "property": "electric field gradients and quadrupole couplings", "method": {"name": "r²SCAN", "program": "dft", "known_error": "In our tests on 74 crystals, none a known magnet or with a U, 83 quadrupole couplings lay typically 10% from the measured ones, but small ones can be far off, and in four salts with nearly degenerate d orbitals Fe's Mössbauer splittings were mostly 1.6 to 3 times too large."}, "notes": ["The gradients are for atoms at rest. Vzz is the tensor's principal value of largest size. A coupling is the size of eQVzz/h, for the isotope's tabulated quadrupole moment Q (Stone, IAEA, INDC(NDS)-0833, 2021). A site's number counts its element's sites in the structure's order.", "Spin–orbit coupling is left out, which can move the gradients at and beside In. In our tests it moved some heavy elements' by next to nothing, and Bi's in Bi₂Se₃ by over half.", "The remaining notes are on the crystal's structure and ground state.", "r²SCAN can give a metal moments that are too large, or that the real one lacks, and can choose the wrong order."], "caution": "Some of these results are doubtful; see the notes after them.", "structure": {"cell": {"a": 5.236, "b": 7.776, "c": 15.87}, "sites": [["Y", "4g", 0, 0.265, 0], ["Y", "8l", 0, 0.244, 0.3299], ["Sc", "2b", 0, 0.5, 0.5], ["In", "2c", 0.5, 0.5, 0], ["In", "4i", 0, 0, 0.1506], ["In", "4j", 0.5, 0, 0.3312]], "relaxed_in": "r²SCAN", "starting_structure": "a calculated one from the Alexandria database"}, "values": {"sites": {"Y1": {"Vzz_1e21_V_per_m2": -1.02, "asymmetry": 0.59}, "Y2": {"Vzz_1e21_V_per_m2": 0.67, "asymmetry": 0.58}, "Sc": {"Vzz_1e21_V_per_m2": 1.01, "asymmetry": 0.75, "isotope": "45Sc", "quadrupole_coupling_size_MHz": 5.35, "highest_NQR_line_MHz": 1.08}, "In1": {"Vzz_1e21_V_per_m2": -5.36, "asymmetry": 0.79, "Vzz_axis": "along b", "isotope": "115In", "quadrupole_coupling_size_MHz": 100, "highest_NQR_line_MHz": 15.8}, "In2": {"Vzz_1e21_V_per_m2": -4.87, "asymmetry": 0.71, "isotope": "115In", "quadrupole_coupling_size_MHz": 90.8, "highest_NQR_line_MHz": 14.5}, "In3": {"Vzz_1e21_V_per_m2": -1.54, "asymmetry": 0.72, "Vzz_axis": "along b", "isotope": "115In", "quadrupole_coupling_size_MHz": 28.8, "highest_NQR_line_MHz": 4.59}}}, "ground_state": {"method": "r²SCAN", "program": "dft", "energy_above_hull_meV_per_atom": 67, "magnetic_order": "antiferromagnetic", "kind_of_order_is_decided_in_this_method": false}, "notes_on_the_results": {"notes": ["At In3, a coarser mesh of k-points changes the gradient by 13%.", "By Löwdin's projections, In1's p orbital along the axis of Vzz holds 0.95 electrons, and the two across it 0.78 each on average; In2's p orbital along the axis of Vzz holds 0.92 electrons, and the two across it 0.82 each on average; In3's p orbital along the axis of Vzz holds 0.83 electrons, and the two across it 0.80 each on average. These counts move charge from anions to cations, so they compare only between sites with like neighbours, and to about 0.03 electron. In our tests an imbalance of under 0.2 electron followed the gradient poorly.", "At Y1, Y2 and Sc, a coarser mesh of k-points may change the gradient by up to a quarter, or by 0.04 × 10²¹ V/m² where it is small.", "The gradients are those of the magnetic state, whose order, uneven filling of the orbitals or slight distortion can give a site a gradient or an asymmetry that the structure's symmetry forbids. Where it makes a site's atoms differ, the largest is given. Vzz runs from −4.87 to −3.31 at In2, from −1.54 to −1.14 at In3, from −1.02 to +0.49 at Y1 and from +0.52 to +0.67 at Y2. An NQR line leaves out the hyperfine field of that order, which would split it.", "The remaining notes are on the crystal's structure and ground state.", "The magnetic order is undecided, since the lowest states are too close to rank with confidence.", "In its magnetic order, a distortion shifts atoms by up to 0.06 Å, which is averaged out in the structure that is given."]}, "run_times": {"this_property": ["r²SCAN single point with electric field gradients, 2 runs (48 atoms, spin-polarised): 3.6 min (48 k-points) and 15 min (108 k-points) on 16 vCPUs (AMD EPYC).", "r²SCAN single point (48 atoms, 144 k-points, spin-polarised): 17 min on 16 vCPUs (AMD EPYC).", "Together these used 9.6 vCPU-hours."]}}